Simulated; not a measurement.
{"formula": "Na3Au2Sn4", "space_group": "C2/m", "property": "plasma frequency and Fermi velocity", "method": {"name": "r²SCAN", "program": "The DFT code and BoltzTraP2 26.3.1", "known_error": "In our tests on 28 metals, its plasma frequencies missed the measured ones by 13% in the median and were mostly too high, most of all in the magnets Fe and FeSn, at 1.7 and 2.6 times the measured."}, "notes": ["BoltzTraP2 interpolated the bands from 746 irreducible k-points. The sums over the Fermi surface are at 300 K, without spin–orbit coupling. The plasma frequency is Drude's, unscreened. All electrons are taken to have one mean free path λ, which isn't calculated. Correlations that make electrons heavier are left out."], "structure": {"cell": {"a": 11.301, "b": 4.654, "c": 9.316, "beta": 113.65}, "sites": [["Na", "2a", 0, 0, 0], ["Na", "4i", 0.314, 0, 0.3787], ["Au", "4i", 0.4036, 0, 0.7356], ["Sn", "4i", 0.0137, 0, 0.348], ["Sn", "4i", 0.2524, 0, 0.9018]], "relaxed_in": "r²SCAN", "starting_structure": "a calculated one from the Alexandria database"}, "values": {"plasma_frequency_eV": 3.15, "rms_fermi_velocity_1e5_m_per_s": 6.87, "resistivity_times_mean_free_path_1e-16_ohm_m2": 36.2, "lowest_plasma_frequency_eV": 1.99, "highest_plasma_frequency_eV": 4.03, "resistivity_times_mean_free_path_along_best_axis_1e-16_ohm_m2": 21.9, "resistivity_times_mean_free_path_along_worst_axis_1e-16_ohm_m2": 80.8}, "ground_state": {"method": "r²SCAN", "program": "dft", "energy_above_hull_meV_per_atom": 0, "magnetic_order": "none"}, "notes_on_the_results": {"notes": ["The plasma frequency is 4.03 eV along b, 3.09 at 20° from c and 1.99 at 20° from the normal to the bc plane, with a root mean square of 3.15. On their own k-mesh, these sums have 0.20 states per eV and atom at the Fermi level.", "The resistivity times λ is 21.9 × 10⁻¹⁶ Ω m² along b, 40.3 at 16° from [10−1] and 80.8 at 4° from [101], with a harmonic mean of 36.2."]}, "run_times": {"this_property": ["r²SCAN single point with band energies, 5 runs (9 atoms, 240 k-points): from 6 s (bands at 112 k-points) to 57 s (bands at 270 k-points) on 16 vCPUs, summing to 2.1 min.", "BoltzTraP2, band interpolation and Boltzmann transport, 3 runs (9 atoms, 4 bands): from 3 s (112 irreducible k-points) to 8 s (746 irreducible k-points) on 4 vCPUs (AMD EPYC), summing to 15 s.", "Together these used 35 vCPU-minutes."]}}